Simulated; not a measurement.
{"formula": "CuCrF5", "space_group": "C2/m", "property": "band gap and magnetic moments under pressure", "method": {"name": "r²SCAN+U (U = 1 eV on Cr), from cells of slightly less and more volume with the shape and atoms relaxed, at 0 K", "program": "dft", "known_error": "In our tests of r²SCAN on nine mostly stiff crystals without moments, the gap's dE/d ln V was on average 1.0 eV from the measured one and its dE/dP 7 meV per GPa, though a soft crystal's error per GPa can be many times that, and those tests say nothing of a magnet's slopes."}, "notes": ["The remaining notes are on the crystal's structure and ground state.", "r²SCAN+U can choose the wrong magnetic order, or give one to a crystal that really has none."], "caution": "Some of these results are doubtful; see the notes after them.", "structure": {"cell": {"a": 6.925, "b": 7.524, "c": 3.792, "beta": 114.24}, "sites": [["Cu", "2a", 0, 0, 0], ["Cr", "2b", 0, 0.5, 0], ["F", "2d", 0, 0.5, 0.5], ["F", "4g", 0, 0.2477, 0], ["F", "4i", 0.1976, 0, 0.7659]], "relaxed_in": "r²SCAN+U (U = 1 eV on Cr)", "starting_structure": "a calculated one from the Alexandria database"}, "values": {"gap_slope_with_pressure_meV_per_GPa": -4.8, "gap_slope_with_log_volume_eV": 0.33, "least_direct_gap_slope_with_log_volume_eV": 0.29, "log_moment_slope_with_log_volume": 0.07, "hydrostatic_bulk_modulus_GPa": 69.2}, "ground_state": {"method": "r²SCAN+U", "program": "dft", "energy_above_hull_meV_per_atom": 37, "band_gap_eV": 1.69, "magnetic_order": "antiferromagnetic"}, "notes_on_the_results": {"notes": ["With 2% less and more volume (steps of 0.02 in ln V), and the shape and atoms relaxed, in the same magnetic order, the pressure changes by +1.51 and −1.26 GPa, which is a bulk modulus of 69.2 GPa. Each 1% of volume changes a by 0.30%, b by 0.16% and c by 0.25%, and the angles too.", "The r²SCAN+U gap changes by −9 meV when squeezed and by +5 meV when stretched, so dE/d ln V is 0.33 eV and dE/dP is −4.8 meV per GPa. The two sides differ, so that slope is rough.", "The least direct gap changes by −8 meV when squeezed and by +4 meV when stretched, so its dE/d ln V is 0.29 eV and its dE/dP is −4.2 meV per GPa. The two sides differ, so that slope is rough.", "The integral of the spin density's size, which is 0.57 μB per atom, changes by −0.15% when squeezed and by +0.13% when stretched, so d ln m/d ln V is 0.07.", "A small strain leads to a lower energy, so the structure may be unstable, and these results are for it with its symmetry kept.", "A slope of under 1 eV in the volume is within the method's error, so even its sign is unsure.", "The remaining notes are on the crystal's structure and ground state.", "The crystal's relaxation began in space group Immm with 7 atoms in the primitive cell, and didn't keep that symmetry.", "The crystal has moments on Cu, which has no U, and in our tests on such compounds the gap in r²SCAN+U was typically a third of HSE06's."]}, "run_times": {"this_property": ["r²SCAN+U relaxation in a fixed cell, 7 runs (14 atoms, 243 k-points, spin-polarised): from 10 s to 38 s (both of those: 3 steps) on 16 vCPUs, summing to 3.0 min.", "r²SCAN+U single point with band energies, 3 runs (14 atoms, 243 k-points, spin-polarised): from 15 s (bands at 36 k-points) to 21 s (bands at 57 k-points) on 16 vCPUs (Intel Xeon), summing to 54 s.", "Together these used 62 vCPU-minutes."]}}